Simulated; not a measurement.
{"formula": "SiO2", "space_group": "P6_322", "property": "infrared spectrum", "method": {"name": "r²SCAN, from the harmonic vibrations at Γ and the Born charges", "program": "dft", "known_error": "In our tests of r²SCAN on 200 measured infrared and Raman lines of 41 crystals, half of the frequencies were within 1.6% and nine in ten within 7%, soft ones worst, but no intensity was compared with a measurement."}, "notes": ["By symmetry, the optical modes are 2A1 + 6E2, seen in Raman spectra alone; 3A2, seen in infrared spectra alone; 5E1, seen in both Raman and infrared spectra; and 3B1 + 3B2, seen in neither.", "Only a few kinds of bond are examined in naming a mode's motion, so it may also stretch others.", "The lines are at their harmonic, transverse frequencies, and a negative one is imaginary. Stability away from Γ wasn't calculated. Intensities are areas, averaged over directions and for a mole of the formula as it's written. A relative one has the largest as 100, and is null where symmetry forbids the line. Brackets give the direction of the field that is absorbed. Only the main shares of the kinetic energy are given.", "The remaining notes are on the crystal's structure and ground state.", "The gap in r²SCAN is typically 20 to 30% too narrow, by our tests."], "caution": "Some of these results are doubtful; see the notes after them.", "values": {"infrared_active_lines": 8, "strongest_line_cm-1": 1097, "its_intensity_km_per_mol": 1209, "total_intensity_km_per_mol": 2548, "highest_polar_longitudinal_frequency_cm-1": 1290, "lines": [{"frequency_cm-1": -23, "symmetry": "E2", "relative_intensity": null, "raman_active": true, "kinetic_energy": "O 68%, Si 32%"}, {"frequency_cm-1": -11, "symmetry": "E1 (⊥ c)", "relative_intensity": 0, "raman_active": true, "kinetic_energy": "O 100%"}, {"frequency_cm-1": 256, "symmetry": "B1", "relative_intensity": null, "raman_active": false, "kinetic_energy": "O 87%"}, {"frequency_cm-1": 266, "symmetry": "E2", "relative_intensity": null, "raman_active": true, "kinetic_energy": "O 84%, Si 16%"}, {"frequency_cm-1": 292, "symmetry": "A1", "relative_intensity": null, "raman_active": true, "kinetic_energy": "O 98%"}, {"frequency_cm-1": 304, "symmetry": "E2", "relative_intensity": null, "raman_active": true, "kinetic_energy": "O 90%"}, {"frequency_cm-1": 346, "symmetry": "B2", "relative_intensity": null, "raman_active": false, "kinetic_energy": "O 86%"}, {"frequency_cm-1": 383, "symmetry": "E1 (⊥ c)", "relative_intensity": 4, "raman_active": true, "kinetic_energy": "O 96%"}, {"frequency_cm-1": 442, "symmetry": "A2 (∥ c)", "relative_intensity": 16, "raman_active": false, "kinetic_energy": "O 69%, Si 31%"}, {"frequency_cm-1": 459, "symmetry": "E2", "relative_intensity": null, "raman_active": true, "kinetic_energy": "O 68%, Si 32%"}, {"frequency_cm-1": 460, "symmetry": "E1 (⊥ c)", "relative_intensity": 25, "raman_active": true, "kinetic_energy": "O 62%, Si 38%"}, {"frequency_cm-1": 479, "symmetry": "B1", "relative_intensity": null, "raman_active": false, "kinetic_energy": "Si 64%, O 36%"}, {"frequency_cm-1": 702, "symmetry": "B2", "relative_intensity": null, "raman_active": false, "kinetic_energy": "Si 70%, O 30%"}, {"frequency_cm-1": 766, "symmetry": "A1", "relative_intensity": null, "raman_active": true, "kinetic_energy": "Si 98%"}, {"frequency_cm-1": 775, "symmetry": "E1 (⊥ c)", "relative_intensity": 7, "raman_active": true, "kinetic_energy": "Si 89%"}, {"frequency_cm-1": 777, "symmetry": "E2", "relative_intensity": null, "raman_active": true, "kinetic_energy": "Si 88%"}, {"frequency_cm-1": 1096, "symmetry": "E2", "relative_intensity": null, "raman_active": true, "kinetic_energy": "O 77%, Si 23%", "motion": "stretches Si–O"}, {"frequency_cm-1": 1097, "symmetry": "E1 (⊥ c)", "relative_intensity": 100, "raman_active": true, "kinetic_energy": "O 77%, Si 23%", "motion": "stretches Si–O"}, {"frequency_cm-1": 1110, "symmetry": "A2 (∥ c)", "relative_intensity": 46, "raman_active": false, "kinetic_energy": "O 81%, Si 19%", "motion": "stretches Si–O"}, {"frequency_cm-1": 1176, "symmetry": "A2 (∥ c)", "relative_intensity": 12, "raman_active": false, "kinetic_energy": "O 96%", "motion": "stretches Si–O"}, {"frequency_cm-1": 1198, "symmetry": "B2", "relative_intensity": null, "raman_active": false, "kinetic_energy": "O 84%, Si 16%", "motion": "stretches Si–O"}, {"frequency_cm-1": 1269, "symmetry": "B1", "relative_intensity": null, "raman_active": false, "kinetic_energy": "O 78%, Si 22%", "motion": "stretches Si–O"}]}, "structure": {"cell": {"a": 5.035, "c": 8.565}, "sites": [["Si", "4f", "1/3", "2/3", 0.063], ["O", "2c", "1/3", "2/3", 0.25], ["O", "6g", 0.4129, 0, 0]], "relaxed_in": "r²SCAN", "starting_structure": "a calculated one from the Materials Project"}, "ground_state": {"method": "r²SCAN", "program": "dft", "energy_above_hull_meV_per_atom": 13, "magnetic_order": "none"}, "notes_on_the_results": {"notes": ["The Born charges, as means over directions and each element's atoms, are 3.38 for Si and −1.69 for O. A line's dipole needn't follow from the mean Born charges, since their principal values run from −3.19 to −1.02 for O.", "The lowest vibration at Γ, at 23i cm⁻¹, is too near zero to tell whether the crystal would distort.", "The remaining notes are on the crystal's structure and ground state.", "The crystal lies 13 meV per atom above another structure of this formula, a measured one (COD 9005017) in space group P3_221."]}, "run_times": {"this_property": ["r²SCAN DFPT Γ-point phonons, permittivity and Born charges with their ground state (12 atoms, 75 k-points, further k-points of its own for the field's response): 22 s on 16 vCPUs (AMD EPYC)."]}}